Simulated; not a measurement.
{"formula": "CaAl2Ge2", "space_group": "P6_3/mmc", "property": "electric field gradients and quadrupole couplings", "method": {"name": "r²SCAN", "program": "dft", "known_error": "In our tests on 74 crystals, 83 quadrupole couplings of various elements lay typically 10% from the measured ones, and within 25% four times in five, though small ones can be far off."}, "notes": ["The gradients are for atoms at rest. Vzz is the tensor's principal value of largest size. A coupling is the size of eQVzz/h, for the isotope's tabulated quadrupole moment Q (Stone, IAEA, INDC(NDS)-0833, 2021)."], "caution": "Some of these results are doubtful; see the notes after them.", "structure": {"cell": {"a": 4.165, "c": 14.432}, "sites": [["Ca", "2b", 0, 0, 0.25], ["Al", "4f", "1/3", "2/3", 0.0639], ["Ge", "4f", "1/3", "2/3", 0.6178]], "relaxed_in": "r²SCAN", "starting_structure": "a calculated one from the Alexandria database"}, "values": {"sites": {"Ca": {"Vzz_1e21_V_per_m2": -1.06, "asymmetry": 0.0, "isotope": "43Ca", "quadrupole_coupling_size_MHz": 1.04, "highest_NQR_line_MHz": 0.223}, "Al": {"Vzz_1e21_V_per_m2": 0.14, "asymmetry": 0.0, "Vzz_axis": "along c (towards a neighbouring Ge)", "isotope": "27Al", "quadrupole_coupling_size_MHz": 0.493, "highest_NQR_line_MHz": 0.148}, "Ge": {"Vzz_1e21_V_per_m2": 1.53, "asymmetry": 0.0, "isotope": "73Ge", "quadrupole_coupling_size_MHz": 7.26, "highest_NQR_line_MHz": 1.21}}}, "ground_state": {"method": "r²SCAN", "program": "dft", "energy_above_hull_meV_per_atom": 41, "magnetic_order": "none"}, "notes_on_the_results": {"notes": ["By Löwdin's projections, Al's p orbital along the axis of Vzz holds 0.65 electrons, and the two across it 0.62 each on average. These counts move charge from anions to cations, so they compare only between sites with like neighbours, and to about 0.03 electron. In our tests an imbalance of under 0.2 electron followed the gradient poorly.", "At Ca and Ge, a coarser mesh of k-points may change the gradient by up to a quarter, or by 0.04 × 10²¹ V/m² where it is small.", "The remaining notes are on the crystal's structure and ground state.", "The crystal lies 41 meV per atom above another structure of this formula, a measured one (COD 8101147) in space group P-3m1.", "The ground state's bands, in r²SCAN, touch or overlap only slightly, and that functional can close a real gap."]}, "run_times": {"this_property": ["r²SCAN single point with electric field gradients (10 atoms, 2,400 k-points): 9 s on 16 vCPUs (AMD EPYC).", "r²SCAN single point with electric field gradients (10 atoms, 1,125 k-points): 26 s on 4 vCPUs (Intel Xeon).", "r²SCAN single point (10 atoms, 576 k-points): 31 s on 4 vCPUs (Intel Xeon).", "Together these used 6.2 vCPU-minutes."]}}